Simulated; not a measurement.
{"formula": "BiTeO4", "space_group": "Cc", "property": "band gap under pressure", "method": {"name": "r²SCAN, from cells of slightly less and more volume with the shape and atoms relaxed, at 0 K", "program": "dft", "known_error": "In our tests of r²SCAN on nine mostly stiff crystals without moments, the gap's dE/d ln V was on average 1.0 eV from the measured one and its dE/dP 7 meV per GPa, though a soft crystal's error per GPa can be many times that."}, "notes": ["The slopes leave out spin–orbit coupling, which can change them.", "The remaining notes are on the crystal's structure and ground state.", "With spin–orbit coupling a gap in r²SCAN is usually too narrow, so it needn't be nearer the real one than the gap without."], "caution": "Some of these results are doubtful; see the notes after them.", "structure": {"cell": {"a": 12.84, "b": 5.606, "c": 10.297, "beta": 114.69}, "sites": [["Bi", "4a", 0, 0.0352, 0], ["Bi", "4a", 0.2248, 0.4554, 0.5849], ["Te", "4a", 0.0027, 0.4919, 0.239], ["Te", "4a", 0.2727, 0.0803, 0.8569], ["O", "4a", 0.0747, 0.2796, 0.4003], ["O", "4a", 0.1034, 0.2648, 0.8593], ["O", "4a", 0.1056, 0.3786, 0.16], ["O", "4a", 0.1845, 0.101, 0.6517], ["O", "4a", 0.3165, 0.3961, 0.8394], ["O", "4a", 0.3933, 0.0912, 0.3226], ["O", "4a", 0.4032, 0.2546, 0.626], ["O", "4a", 0.4291, 0.2161, 0.0873]], "relaxed_in": "r²SCAN", "starting_structure": "a calculated one from the Materials Project"}, "values": {"gap_slope_with_pressure_meV_per_GPa": null, "gap_slope_with_log_volume_eV": null, "least_direct_gap_slope_with_log_volume_eV": null, "hydrostatic_bulk_modulus_GPa": 78.3}, "ground_state": {"method": "r²SCAN", "program": "dft", "energy_above_hull_meV_per_atom": 0, "band_gap_eV": 3.06, "band_gap_with_spin_orbit_eV": 2.89, "magnetic_order": "none"}, "notes_on_the_results": {"notes": ["With 2% less and more volume (steps of 0.02 in ln V), and the shape and atoms relaxed, the pressure changes by +1.73 and −1.40 GPa, which is a bulk modulus of 78.3 GPa. Each 1% of volume changes a by 0.34%, b by 0.53% and c by 0.16%, and the angles too.", "The r²SCAN gap changes by +12 meV when squeezed and by 0 meV when stretched. Those make no single slope. The squeezed side alone gives a dE/d ln V of −0.59 eV and the stretched side 0.01, and neither counts as a result.", "The least direct gap changes by −1 meV when squeezed and by +12 meV when stretched. Those make no single slope. The squeezed side alone gives a dE/d ln V of 0.07 eV and the stretched side 0.61, and neither counts as a result.", "The remaining notes are on the crystal's structure and ground state.", "Without spin–orbit coupling, a wide gap in r²SCAN of an oxide of Bi is typically within about 10% of the measured edge of absorption."]}, "run_times": {"this_property": ["r²SCAN relaxation in a fixed cell, 9 runs (24 atoms, 120 k-points): from 54 s (6 steps) to 93 s (8 steps) on 16 vCPUs (AMD EPYC), summing to 11 min.", "r²SCAN single point with band energies, 3 runs (24 atoms, 30 k-points): from 19 s (bands at 51 k-points) to 21 s (bands at 48 k-points) on 16 vCPUs (AMD EPYC), summing to 61 s.", "Together these used 3.2 vCPU-hours."]}}